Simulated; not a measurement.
{"material": "amorphous Ge₃₆As₂₀Se₂₅Te₁₉", "nominal_atomic_percent": {"As": 20.0, "Ge": 36.0, "Se": 25.0, "Te": 19.0}, "how_its_cells_were_made": "A learned potential (a NEP) cooled 6 melts of about 100 atoms (starting temperature 1200 K) at 0.7 K/ps, under 0.3 GPa, and another, PET-MAD, annealed them. VASP, in r²SCAN+rVV10 without spin, then relaxed each glass's atoms and volume at 0 K. The melts were cooled under a load, which was chosen to bring six trial glasses near their measured densities. So fast a quench leaves more disorder than a real glass has, and the composition may really crystallise or unmix.", "cell": "Number 5 of 6. One cell's values scatter about the glass's.", "atoms_in_the_cell": {"As": 20, "Ge": 36, "Se": 25, "Te": 19}, "structure": {"method": "A learned potential's quench, last relaxed in r²SCAN+rVV10 by our DFT code.", "cubic_cell_side_angstrom": 14.336, "positions_angstrom": {"As": [[13.25, 13.27, 10.32], [6.82, 6.34, 8.18], [6.29, 7.57, 4.5], [13.8, 1.68, 1.2], [10.57, 0.81, 9.07], [2.65, 6.72, 1.98], [10.79, 13.1, 10.44], [1.06, 12.15, 2.39], [3.89, 8.73, 10.06], [12.18, 10.4, 7.7], [7.21, 9.5, 5.75], [4.86, 9.64, 6.42], [11.67, 2.69, 4.9], [2.13, 9.18, 4.87], [10.16, 0.73, 5.09], [3.86, 12.13, 11.51], [13.12, 12.45, 6.68], [14.13, 8.57, 4.34], [4.5, 3.54, 2.91], [3.53, 8.85, 2.83]], "Ge": [[13.37, 13.16, 12.8], [4.76, 7.71, 8.05], [2.68, 10.67, 1.36], [12.21, 11.8, 4.49], [3.91, 0.24, 12.07], [5.44, 11.11, 9.8], [10.86, 5.49, 0.93], [5.21, 1.62, 9.43], [7.83, 7.82, 13.39], [0.86, 6.37, 8.87], [11.94, 1.98, 13.96], [8.38, 14.15, 8.58], [6.96, 13.14, 10.4], [13.65, 10.51, 2.94], [9.64, 11.76, 2.3], [13.4, 5.57, 1.05], [13.55, 10.7, 13.36], [5.53, 11.24, 13.01], [3.03, 3.98, 8.27], [10.45, 4.43, 11.77], [12.06, 3.74, 8.32], [9.95, 3.18, 0.49], [1.44, 8.3, 10.51], [10.2, 11.37, 8.69], [4.88, 7.45, 11.82], [8.25, 8.26, 7.62], [11.64, 0.09, 6.95], [7.91, 7.51, 2.67], [2.35, 3.17, 4.22], [3.11, 0.32, 2.04], [11.32, 7.26, 9.03], [0.35, 6.66, 2.9], [13.43, 10.9, 9.73], [6.22, 11.03, 3.23], [1.93, 7.25, 14.03], [7.02, 0.49, 1.69]], "Se": [[5.22, 8.92, 13.71], [14.05, 6.74, 13.41], [3.14, 0.52, 9.67], [12.46, 3.18, 11.94], [10.29, 7.47, 6.81], [9.96, 4.98, 9.53], [4.93, 3.97, 9.7], [10.25, 10.49, 4.37], [6.36, 0.98, 11.44], [12.56, 9.56, 11.52], [8.87, 12.4, 7.01], [1.27, 10.29, 9.09], [7.81, 9.74, 1.73], [1.13, 4.1, 9.66], [6.98, 6.51, 11.42], [7.71, 13.05, 3.46], [0.62, 3.75, 0.84], [13.35, 1.76, 6.4], [4.46, 11.66, 7.62], [11.3, 14.0, 13.68], [1.38, 1.11, 3.58], [8.66, 3.27, 12.81], [3.24, 5.89, 12.57], [13.15, 6.14, 7.59], [10.36, 3.82, 6.56]], "Te": [[6.6, 1.18, 7.29], [12.13, 9.72, 0.96], [5.31, 1.14, 3.74], [2.11, 11.81, 4.76], [11.52, 13.93, 3.17], [3.92, 2.5, 0.58], [0.37, 4.81, 4.76], [1.9, 9.86, 13.28], [2.88, 2.07, 6.56], [0.94, 0.41, 13.69], [7.97, 12.07, 12.64], [7.05, 5.94, 0.84], [4.83, 12.22, 1.02], [8.74, 9.52, 9.85], [8.67, 2.52, 2.59], [10.56, 6.78, 12.98], [6.82, 5.35, 5.78], [10.44, 6.86, 3.08], [2.86, 6.26, 6.89]]}}, "density": {"method": "The volume that VASP's r²SCAN+rVV10 gave after the learned potential's quench.", "known_error": "It was about 4% under the measured density in 32 chalcogenide glasses and films.", "g_per_cm3": 4.8}, "thermal_conductivity": {"method": "Calculated by the harmonic theory of Allen and Feldman, in r²SCAN+rVV10 without spin, by our plane-wave PAW DFT code. That relaxed the cell's atoms again at its volume, to 0.003 eV/Å, and found its force constants by perturbation theory, at 300 eV and Γ. They were interpolated to 4×4×4 wavevectors, with the long-ranged forces of the Born charges. A mode's diffusivity sums its couplings to the others by the heat flux, and we gave that sum's delta function a Gaussian's standard deviation of 0.41 meV, which is four spacings of the lower half of the modes. The modes have Bose–Einstein statistics, and the structure is frozen at every temperature. Anharmonicity, the long free paths of sound waves, any electrons' heat and a film's interfaces are left out.", "known_error": "It usually reads low, and it failed its check on changes. For about 35 chalcogenide glasses and films at room temperature, it gave a median of about 0.75 of the measured value, and 0.6 to 1.15 for eight in ten. Most bulk selenides read about 0.7, as did Ge₂Sb₂Te₅, the best-measured film, while one laboratory's films and two Te-rich glasses mostly read high. It followed the changes among bulk Ge–Ga–Se glasses, but among like tellurides it did worse than assuming none. Other temperatures are unchecked, and many such glasses soften or crystallise below 600 K.", "at_300_k_w_per_m_k": 0.151, "along_x_y_and_z_at_300_k_w_per_m_k": [0.16, 0.152, 0.14], "by_temperature_w_per_m_k": {"100 K": 0.136, "150 K": 0.144, "200 K": 0.148, "250 K": 0.149, "300 K": 0.151, "400 K": 0.152, "500 K": 0.152, "600 K": 0.152}}, "dielectric_response": {"method": "Perturbation theory in r²SCAN+rVV10 by our DFT code, on one shifted k-point, with the ions' part from the harmonic modes at Γ. One soft mode can dominate that part in a cell.", "known_error": "These weren't checked against measurements, and defect levels in a quenched cell's gap can inflate them. In 99 chalcogenide cells the electronic constant was a median 6% above that of a method in VASP, and the static one 9%. In this cell, the program warned that the k-points may be too few for this response.", "electronic_dielectric_constant": 10.9, "static_dielectric_constant": 15.3, "mean_born_charges_e": {"As": -0.2, "Ge": 1.88, "Se": -1.78, "Te": -1.01}}, "run_times": ["r²SCAN+rVV10 relaxation, perturbation theory with a field and Allen–Feldman sums in our DFT code (100 atoms): 1,086 s on 16 vCPUs (AMD EPYC)."]}